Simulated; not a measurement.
{"reaction": "SiCl4(SMe2) → SiCl4 + Me2S", "what": "Loss of SMe2 from tetrachloro(dimethyl sulfide)silicon as a neutral molecule, in the gas", "ligands": {"SMe2": "dimethyl sulfide"}, "about": "Each species is calculated as one uncharged molecule in vacuum, in its lowest form found, whatever its form in a real solid, liquid or vapour. Molecules are chosen to fill series, and some have never been made.", "series": ["Loss of SMe2 from MCl4(SMe2) as a neutral molecule, in the gas", "Loss of L from SiCl4L as a neutral molecule, in the gas"], "method": {"program": "The DFT code, in Gaussian basis sets, with all electrons and scalar relativity (X2C).", "structures": "Shapes, conformers and spins were searched with the learned potential OrbMol-v2. The lowest few of each spin were then relaxed in PBE0-D3(BJ), which also gave the harmonic vibrations. That used x2c-TZVPPall on C and H, and the energies' basis on other atoms.", "energies": "Single points on those structures, each with a search for lower electronic states, in x2c-TZVPPall (quadruple zeta from K on) with added diffuse functions, and with no counterpoise correction. Open shells are unrestricted, and so is a singlet where that lowers it. Each species has the spin that is lowest in ωB97M-V, which is the main method. ωB97M(2) is a double hybrid.", "CCSD(T)": "On restricted Hartree–Fock orbitals, in x2c-TZVPPall, plus MP2's change on going to x2c-QZVPPall with added diffuse functions. Hf to Hg instead have cc-pwCVTZ-PP and cc-pwCVQZ-PP, with core potentials. The valence is correlated, with any shells just under it, and the rest is frozen. It isn't extrapolated to a complete basis.", "thermal_terms": "An ideal gas at 1 bar, of rigid rotors with PBE0-D3(BJ)'s unscaled harmonic vibrations. The entropy of modes under about 100 cm⁻¹ is damped by Grimme's formula. Only one conformer counts, so entropies and free energies of floppy molecules are rough. All the methods share these terms, and the spin–orbit shift.", "charges_and_bond_orders": "Intrinsic charges and spin populations come from the DFT code's own form of intrinsic atomic orbitals, and bond orders are Wiberg–Mayer indices in similar orbitals.", "spin_orbit_coupling": "Only degenerate radicals' first-order lowering is counted, from their PBE0 orbitals, or for a free atom from the DFT code's built-in PBE atom."}, "check_against_measurements": "This reaction counts as unchecked, as the check had too few cases like it. On 25 measured binding enthalpies of neutral ligands (mostly CO on transition metals, and amines and ethers on group 13), ωB97M-V is off by a mean of 13 kJ/mol (12%), and misses the marks that were set beforehand.", "check_of_the_search": "Of 139 random reactions that were searched again, with 2.5 times the effort and other random starts, 0 of 263 species and 2 of 32 saddles came out over 4 kJ/mol lower. The largest fall in a barrier was 41 kJ/mol (13%). The reaction enthalpies moved by a mean of 0.1 kJ/mol (0.04%). That leaves out 1 whose repeat hadn't ended.", "products_less_reactants": {"enthalpy_at_298_K_kJ_per_mol": {"ωB97M-V": 11.6, "PBE0-D3(BJ)": 11.9, "r²SCAN-D4": 9.2, "ωB97M(2)": 9.8, "CCSD(T)": 9.8}, "agreement": "The 5 values agree on its sign. They span 3 kJ/mol, or 24% of ωB97M-V's.", "its_parts_kJ_per_mol": {"ωB97M-V electronic energy": 16.6, "spin–orbit shift": 0.0, "PBE0-D3(BJ) zero-point energy": -1.8, "heating to 298 K": -3.2}, "PBE0-D3(BJ)_entropy_at_298_K_J_per_mol_K": 124, "ωB97M-V_Gibbs_energy_at_1_bar_kJ_per_mol": {"298 K": -25, "500 K": -55, "700 K": -85}, "D3(BJ)_dispersion's_part_of_PBE0's_value_kJ_per_mol": 14.9}, "the_broken_bond_in_PBE0-D3(BJ)": {"ligand": "SMe2", "binds": "not bonded to the centre", "distances_Å": {"Si–S": 3.868}, "bond_order": 0.0, "ligand's_intrinsic_charge_e": 0.0, "ligand's_Bader_charge_e": 0.01, "electronic_energy_to_part_the_unrelaxed_fragments_kJ_per_mol": 18, "their_relaxation_afterwards_kJ_per_mol": {"the rest": -1, "the ligand": 0}}, "ceilings_on_the_rate": {"method": "A rough ceiling, as no path was searched: the equilibrium constant, times the rate at which the two products would rejoin if every collision of hard spheres 5 Å across did so, and at most kT/h. A barrier to rejoining, a change of spin or the need to line up makes the real rate lower, perhaps by powers of ten. It's the forward rate alone, in the high-pressure limit, so a small molecule at a reactor's pressure can be far slower, and a surface far faster. The rates aren't checked against measurements, and an error of 10 kJ/mol changes one 8-fold at 300 °C. The methods share their entropies, whose error can be tenfold too, and isn't in the spread.", "200 °C": "In every method it's at the cap that kT/h sets, 10^13.0 per s, so the energies don't limit it.", "300 °C": "In every method it's at the cap that kT/h sets, 10^13.1 per s, so the energies don't limit it.", "400 °C": "In every method it's at the cap that kT/h sets, 10^13.1 per s, so the energies don't limit it."}, "species": [{"species": "SiCl4(SMe2)", "name": "tetrachloro(dimethyl sulfide)silicon", "formula": "C2H6Cl4SSi", "spin": "singlet", "starts_relaxed": {"by the learned potential": 40, "by DFT, until clearly higher": 5}, "in_PBE0-D3(BJ)": {"bonds_to_the_centre": [{"ligand": "Cl", "count": 4, "distances_Å": {"Si–Cl": 2.027}, "bond_order": 0.9, "relaxed_force_constant_N_per_m": 297, "ligand's_intrinsic_charge_e": -0.29}, {"ligand": "SMe2", "count": 1, "binds": "not bonded to the centre", "distances_Å": {"Si–S": 3.868}, "bond_order": 0.0, "ligand's_intrinsic_charge_e": 0.0}], "angles_degrees": {"Cl–Si–Cl": [108, 109, 110, 111]}, "centre's_charge_e": {"intrinsic": 1.13, "Bader": 2.96}, "dipole_moment_D": 1.57, "highest_filled_level_eV": -6.35, "orbital_gap_eV": 5.54, "zero_point_energy_kJ_per_mol": 219.8, "entropy_at_298_K_J_per_mol_K": 491, "strongest_harmonic_infrared_bands_[cm⁻¹,km/mol]": [[604, 215], [616, 142], [624, 148], [1465, 28], [3047, 51]], "atoms_Å": "Si 0.000 0.000 0.000; Cl -0.252 0.774 -1.856; Cl 0.975 1.361 1.130; Cl 1.062 -1.710 -0.158; Cl -1.835 -0.376 0.775; C -0.584 -0.258 4.382; S 0.483 -1.442 3.556; C -0.642 -2.836 3.452; H -1.475 -0.057 3.787; H -0.016 0.666 4.487; H -0.871 -0.611 5.373; H -0.933 -3.183 4.444; H -1.530 -2.577 2.874; H -0.112 -3.639 2.940"}}, {"species": "SiCl4", "name": "silicon tetrachloride", "formula": "Cl4Si", "spin": "singlet", "starts_relaxed": {"by the learned potential": 16, "by DFT, until clearly higher": 3}, "in_PBE0-D3(BJ)": {"bonds_to_the_centre": [{"ligand": "Cl", "count": 4, "distances_Å": {"Si–Cl": 2.022}, "bond_order": 0.91, "relaxed_force_constant_N_per_m": 307, "ligand's_intrinsic_charge_e": -0.28}], "angles_degrees": {"Cl–Si–Cl": [109, 110]}, "centre's_charge_e": {"intrinsic": 1.13, "Bader": 2.96}, "dipole_moment_D": 0.0, "highest_filled_level_eV": -9.56, "orbital_gap_eV": 8.68, "zero_point_energy_kJ_per_mol": 19.2, "entropy_at_298_K_J_per_mol_K": 332, "strongest_harmonic_infrared_bands_[cm⁻¹,km/mol]": [[216, 16], [619, 517]], "atoms_Å": "Si 0.000 0.000 0.000; Cl 1.470 -1.113 -0.829; Cl 0.622 1.916 0.169; Cl -0.445 -0.730 1.832; Cl -1.647 -0.074 -1.170"}}, {"species": "Me2S", "name": "dimethyl sulfide", "formula": "C2H6S", "smiles": "CSC", "spin": "singlet"}], "notes_on_the_results": {"remarks": ["In the lowest form found, SMe2 is only loosely held, over 1.3 times the sum of the covalent radii from the centre."]}, "run_times": ["search over shapes, conformers and spins, with the learned potential OrbMol-v2, 3 runs (5 to 14 atoms): 14 to 102 s each on 4 vCPUs (AMD EPYC, Intel Xeon).", "PBE0-D3(BJ) relaxations and vibrations, in the DFT code (14 atoms): 443 s on 8 vCPUs (AMD EPYC).", "single points in four functionals, with PBE0's charges and bond orders, in the DFT code (14 atoms): 118 s on 8 vCPUs (AMD EPYC).", "PBE0-D3(BJ) relaxations and vibrations, in the DFT code, 2 runs (5 to 9 atoms): 12 to 87 s each on 4 vCPUs (AMD EPYC).", "single points in four functionals, with PBE0's charges and bond orders, in the DFT code, 2 runs (5 to 9 atoms): 20 to 29 s each on 4 vCPUs (AMD EPYC).", "CCSD(T) in a triple-zeta basis, and MP2 in a quadruple-zeta one, in the DFT code (14 atoms): 331 s on 16 vCPUs (AMD EPYC).", "CCSD(T) in a triple-zeta basis, and MP2 in a quadruple-zeta one, in the DFT code, 2 runs (5 to 9 atoms): 10 to 15 s each on 8 vCPUs (AMD EPYC).", "PBE0-D3(BJ) single points of the two unrelaxed fragments, in the DFT code (5 atoms): 11 s on 4 vCPUs (AMD EPYC)."]}